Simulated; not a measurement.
{"film": "amorphous InGaZnO₄ (cooled at 270 K/ps)", "defect": "one H in an oxygen vacancy", "method": "Plane-wave PAW DFT in VASP 6.6.1, with the potentials In_d, Ga_d_GW, Zn, O and H, at 450 eV, in a periodic amorphous cell of about 72 metal atoms, made self-consistent at the one k-point (¼, ¼, ¼). Each run begins with a rough one in PBEsol, which in a charged cell gives a BRMIX warning, as it starts from neutral atoms. Every run is a single point at a structure that r²SCAN relaxed in our DFT code, in a cell that a learned potential had quenched. A defect's structure is a minimum from a search about one site. It needn't be the lowest there, nor its charge the stable one. The cell has one defect for about 100 O, and a uniform background cancels any charge. Its O are matched to the perfect film's by the least movement, which also names any vacant site, and a distance from the defect is from the nearest of that site and its H. r²SCAN and LAK are meta-GGAs, and HSE06 is a screened hybrid. A quadrupole coupling, as NMR sees it, is C_Q = eQV_zz/h, where V_zz is the largest principal value in size of the electric field gradient at the nucleus, with the atoms at rest and no spin. η is that tensor's asymmetry, from 0 to 1, and near 1 the sign of C_Q means little. Q is 2.85783 for ²H, −25.58 for ¹⁷O, 772 for ¹¹⁵In, 107 for ⁷¹Ga and 122 for ⁶⁷Zn, in mb (Pyykkö, Mol. Phys. 116, 1328, 2018), the last good to 8%. The cores are frozen, so their polarisation is left out. The atoms described are any H, any hydroxyl's O, the nearest metal to any H on metal and, where electrons are trapped, the nearby metal or pair of metals whose spheres gain most s electrons in r²SCAN. Beside an H, those must also match the metals that hold the electrons in our DFT code. If that leaves no O or no metal, the most changed one is added, which is that within 4 Å whose 1s level the defect moves most, up or down. In, Ga and Zn count as bonded to O within 2.65, 2.35 and 2.5 Å, and to H within 2.45, 2.2 and 2.25, and H to O within 1.3.", "film's_making": "The film is modelled by 8 cubic, periodic and stoichiometric cells of 168 atoms, with no surface and no hydrogen of their own. A learned potential cooled each from a melt, at 270 K/ps from 1,900 to 700 K, at no pressure. r²SCAN relaxed the cells to zero pressure, though a cube keeps a shear stress of about 1 GPa, and aged them: it put a vacancy (neutral, and +2) or a proton at each O, or a hydride beside each metal atom, relaxed, undid that and relaxed again, and kept any form that was over 0.04 eV lower with no O–O or metal–metal bond. A wider search can still find lower ones. A sputtered or ALD film isn't made so, and its structure may differ.", "known_errors": "Against PySCF's r²SCAN with all electrons in 11 small molecules, the gradients at In, Ga and Zn were on average 10 to 12% too small with the usual potentials, and 2 to 4% with semicore ones, which free the next s and p shells. With either they were about 4% too small at O, and 3% too large at H. In four cells of amorphous InGaZnO₄, semicore potentials raised In's by 10%, Ga's by 9% and Zn's by 4%. No value here is corrected for that. In five defects' cells with the usual potentials, a cutoff of 600 eV or four k-points moved an element's in r²SCAN by under 1% on average. No larger cell was tried, and no second code has repeated a film.", "lab_check": "Against seven measured couplings of Zn, Ga and O in crystalline oxides and hydroxides, r²SCAN's median miss was 20%, which misses our bar of 15%, LAK's 20% and HSE06's 18%. r²SCAN's were 20 to 26% too small at three Ga, 43% at the one Zn, and up to 17% too large at three O. With semicore potentials, which we tried afterwards, its median miss was 18%. We found none at In or H, or in a film.", "series": "Quadrupole couplings: single H atoms in oxygen vacancies in amorphous InGaZnO₄ (cooled at 270 K/ps)", "cell": {"name": "cell 5, site 145", "atoms_with_no_defect": "In24 Ga24 Zn24 O96", "side_Å": 12.91, "film's_density_g/cm³": 5.75}, "charge": "+1", "hydrogen_is": "H on metal", "metals_about_the_vacant_site_in_the_perfect_film": "In2Ga", "atoms_within_4_Å_of_the_defect_or_described_below,_by_their_numbers_in_this_cell,_xyz_in_Å": "the vacant site: 0.25 -0.24 -0.32; H 167: 0.00 0.00 0.00; Ga 29: 0.56 1.50 0.42; In 10: -1.83 -0.57 -1.30; O 108: 0.63 1.88 -1.71; In 19: 1.87 -1.67 -1.71; O 147: 1.75 -2.29 0.30; O 127: 0.65 0.84 2.40; O 133: -1.22 -2.51 -0.93; Zn 52: -0.23 -2.85 0.71; O 155: -0.79 2.76 0.52; O 93: -2.30 1.44 -1.46; In 6: 1.90 -1.09 2.20; Ga 36: 0.20 1.00 -3.22; O 121: -1.06 -0.35 -3.20; O 165: 0.09 -1.99 2.47; O 104: 2.21 2.36 0.48; Zn 70: -0.81 -0.25 3.19; O 142: 1.64 -0.22 -3.36; Ga 42: -2.54 2.23 0.16; O 87: 3.60 -0.43 -1.51; O 156: 0.83 -2.86 -3.00; O 126: 3.61 -0.10 1.55; In 22: 3.84 1.21 -0.22", "nuclei": [{"nucleus": "²H of atom 167", "is": "an H on metal", "neighbours_(and_how_many_O_each_metal_has)": "Ga at 1.66 Å (4 O), In at 2.31 Å (4 O); nearest O at 2.62 and 2.62 Å", "C_Q_MHz": {"r²SCAN": 0.055, "LAK": 0.058, "HSE06": 0.057}, "η": {"r²SCAN": 0.14, "LAK": 0.15, "HSE06": 0.14}}, {"nucleus": "¹⁷O of atom 126", "is": "the most changed O within 4 Å", "neighbours_(and_how_many_O_each_metal_has)": "Ga at 2.04 Å (5 O), In at 2.08 Å (5 O), Zn at 2.17 Å (5 O), In at 2.21 Å (5 O)", "from_the_defect_Å": 3.84, "in_the_perfect_film": "Ga at 1.97 Å (5 O), In at 2.08 Å (5 O), In at 2.16 Å (5 O)", "moved_from_there_Å": 0.1, "in_the_perfect_film_in_r²SCAN": {"C_Q_MHz": 3.28, "η": 0.64}, "C_Q_MHz": {"r²SCAN": -2.11, "LAK": -1.94, "HSE06": -2.31}, "η": {"r²SCAN": 0.79, "LAK": 0.81, "HSE06": 0.76}}, {"nucleus": "⁷¹Ga of atom 29", "is": "the nearest metal to an H on metal", "neighbours": "O at 1.84, 1.86, 2.09 and 2.16 Å; H at 1.66 Å; nearest metal In at 3.03 Å", "from_the_defect_Å": 1.66, "in_the_perfect_film": "O at 1.86, 1.86, 1.87, 2.16 and 2.18 Å; nearest metal In at 3.02 Å", "moved_from_there_Å": 0.16, "in_the_perfect_film_in_r²SCAN": {"C_Q_MHz": 24.7, "η": 0.47}, "C_Q_MHz": {"r²SCAN": 21.2, "LAK": 21.5, "HSE06": 21.9}, "η": {"r²SCAN": 0.45, "LAK": 0.46, "HSE06": 0.45}}], "other_atoms_within_4_Å": {"columns": "the atom (and its neighbours), its distance from the defect in Å, C_Q in MHz in the perfect film in r²SCAN, the same here in r²SCAN, LAK and HSE06, and η here in r²SCAN", "rows": ["In 10 (4 O and 1 H, was 5 O) 2.32 222 425 421 447 0.35", "O 108 (InGa2) 2.57 4.62 5.38 5.02 5.56 0.53", "In 19 (5 O, was 6 O) 2.58 -161 275 273 292 0.84", "O 147 (In3Zn) 2.61 1.60 -2.59 -2.51 2.70 0.94", "O 127 (InGa2Zn) 2.62 2.90 3.05 2.90 3.05 0.51", "O 133 (In2Zn) 2.77 4.83 5.68 5.37 5.87 0.49", "Zn 52 (4 O) 2.85 20.9 24.0 24.5 24.4 0.59", "O 155 (InGa2) 2.92 4.62 4.55 4.30 4.64 0.59", "O 93 (InGaZn) 3.08 4.74 4.95 4.69 5.10 0.35", "In 6 (5 O) 3.11 367 415 411 439 0.94", "Ga 36 (4 O) 3.16 17.0 16.9 17.2 17.9 0.70", "O 121 (In2Ga) 3.17 4.25 4.40 4.12 4.59 0.60", "O 165 (InZn3) 3.17 1.78 -2.51 -2.33 -2.71 0.90", "O 104 (InGaZn) 3.27 6.32 6.47 6.14 6.66 0.30", "Zn 70 (4 O) 3.30 42.6 43.5 44.3 44.2 0.83", "O 142 (In3Ga) 3.34 2.00 1.88 1.75 1.98 0.55", "Ga 42 (4 O) 3.38 15.4 15.1 15.1 15.6 0.77", "O 87 (In3Ga) 3.56 1.06 -1.29 -1.31 -1.29 0.95", "O 156 (In3) 3.79 4.82 4.61 4.24 4.82 0.35", "In 22 (5 O) 3.87 -103 -108 -107 -113 0.87"]}, "run_times": ["r²SCAN ground state, with core levels and field gradients, in VASP, 2 runs (168 atoms): 610 to 752 s each on 16 vCPUs (AMD EPYC, Intel Xeon).", "LAK ground state, with core levels and field gradients, in VASP (168 atoms): 1,387 s on 16 vCPUs (AMD EPYC).", "HSE06 ground state, with core levels and field gradients, in VASP (168 atoms): 3,795 s on 16 vCPUs (AMD EPYC)."]}